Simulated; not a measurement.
{"property": "migration barrier of a dopant or an impurity", "host": "BAs", "host_structure": "zinc-blende", "guest": "Ar", "defect": "interstitial Ar", "charge": 0, "unpaired_electrons": 0, "choice_of_charge": "Only this charge was tried. It needn't be the stable one at a given Fermi level.", "definition": "The highest point of the lowest path that was found on which the guest can travel without end in at least one direction, counted from the defect's lowest form (a form is a relaxed local minimum), at a fixed charge and spin. As for diffusion in equilibrium, the path needn't pass through that form, though a guest that starts there has to get out of it first. The guest may take a host atom's site while that atom stays beside it (within 3.3 Å for the lowest form, unless the path has a lower one, and about 4.7 Å on the way, or 0.3 Å more in the larger cell). It leaves out the energy to form the defect, and any trapping at others.", "method": "Plane-wave PAW DFT in our DFT code, on the host's r²SCAN lattice, with the supercell fixed and all atoms free. Forms were relaxed from many starts and joined by climbing-image elastic bands, in r²SCAN at 420 eV, in 64 sites with 2×2×2 k-points. The search then went on from its low forms and hops in 216 sites with one mean-value k-point. In all it took 49 relaxations and 40 bands in r²SCAN. r²SCAN's barrier is from single points on the deciding structures, at 520 eV with 2×2×2 k-points. HSE06's adds to each of those the change from r²SCAN to HSE06 in the 64-site cell, where both relaxed the forms and the bands. HSE06 had no search of its own. The barrier has no spin polarisation. Single points at 420 eV, with the searches' k-points, then tested the lowest form and the highest saddle against r²SCAN's triplet and, if that lay under 2.5 eV above, against a start with opposite spins. Warnings about magnetism can come from those. There is no zero-point, thermal, spin–orbit or added dispersion term.", "known_errors": "Against measured barriers of interstitials, r²SCAN missed 13 in covalent semiconductors, mostly silicon, by 0.11 eV on average (at worst 0.75 too low); 5 of H, Li and He in TiO₂, SnO₂ and In₂O₃ by 0.42 eV on average (at worst 1.15 too low); and 10 loosely measured ones, most in nitrides, by 0.43 eV on average (at worst 1.15 too low). HSE06 did about as well. None was of a halogen or in HfO₂, ZrO₂ or Al₂O₃, and a measured barrier can include trapping or be along a harder direction. The search can miss a lower form or path. A second one, with other random starts and twice the effort, moved 3 of 97 barriers by over 0.1 eV. VASP, on the same structures, came within 0.02 eV of 18 r²SCAN barriers of closed-shell defects in hosts with a gap, on average, and 0.11 at worst.", "migration_barrier_eV": {"r2SCAN": 1.81, "HSE06": 1.79}, "r2SCAN_barrier_is_for_travel": "in all three dimensions", "directions": {"about": "These are r²SCAN's as relaxed, and those by extent count from form A. Directions and planes are in the conventional cell, and stand for their equivalents, which together may span more dimensions than one path does. All but the lowest had a lighter search, and so are upper bounds.", "r2SCAN_barriers_by_extent_of_travel_eV": {"in all three dimensions": 1.82}}, "path": {"about": "Structures and energies here are r²SCAN's as relaxed, before the final single points, and energies count from form A. A letter stands for all of a form's copies by symmetry, and a hop may be taken either way. Up to five of the lowest forms are listed, with those on the path. Other atoms than those named may lie well off their sites.", "forms": {"A": {"r2SCAN_energy_eV": 0.0, "is": "Ar between the sites, with a displaced As atom 2.4 Å from it. Nearest to the guest are 1 B at 1.83 Å."}, "B": {"r2SCAN_energy_eV": 1.15, "is": "Ar between the sites. Nearest to the guest are 4 B at 2.26 Å and 6 As at 2.56 to 2.57 Å."}, "C": {"r2SCAN_energy_eV": 1.6, "is": "Ar between the sites. Nearest to the guest are 4 As at 2.35 Å and 6 B at 2.53 Å."}}, "hops": [{"hop": 1, "between": ["B", "A"], "largest_moves": "Ar by 2.2 Å and As by 1.2 Å", "r2SCAN_energies_along_it_eV": [1.15, 1.82, 1.25, 0.57, 0.07, 0.04, 0.04], "is_the_highest": true}], "a_sequence_of_hops_that_repeats": [1, 1], "at_the_highest_saddle": "Nearest to the guest are 1 B at 2.07 Å, 3 B at 2.31 to 2.41 Å and 3 As at 2.49 to 2.56 Å."}, "r2SCAN_as_relaxed_by_sites_in_the_supercell_eV": {"64": 1.7, "216": 1.82, "64, for the larger cell's form and saddle": 1.7}, "structures": {"about": "The cells are the host's r²SCAN ones. The atoms are those within 4.5 Å of the guest, in Å from it, as r²SCAN relaxed them. The saddle needn't lie beside the lowest form.", "space_group": "F-43m (216)", "conventional_cell_ang": [[4.784, 0.0, 0.0], [0.0, 4.784, 0.0], [0.0, 0.0, 4.784]], "supercell_ang": [[0.0, -14.351, 0.0], [-14.351, 0.0, 0.0], [0.0, 0.0, -14.351]], "lowest_form": ["Ar 0.00 0.00 0.00", "B -1.17 0.78 1.18", "As 1.22 -1.66 -1.20", "B 1.85 0.24 -1.83", "As -2.11 1.69 -0.40", "As 0.41 1.68 2.12", "B -0.67 -2.23 -1.79", "B 1.81 -2.22 0.68", "As -2.02 -0.85 2.04", "B -0.72 2.69 -1.62", "B 1.64 2.68 0.74", "As 0.50 1.46 -2.85", "As 2.87 1.46 -0.48", "As -1.87 -0.90 -2.84", "B -3.10 0.31 -1.62", "As 2.85 -0.90 1.88", "B 1.64 0.31 3.12", "B -3.09 -2.06 0.72", "B -0.70 -2.06 3.11", "As -1.87 -3.27 -0.48", "As 0.50 -3.27 1.89", "As 0.47 3.90 -0.46", "B -0.70 0.29 -4.06", "B 4.07 0.29 0.71", "As 3.03 -0.93 -3.01", "B -3.24 2.84 0.79", "B -0.77 2.83 3.26", "As -4.31 -0.88 -0.46", "As 0.48 -0.89 4.32"], "highest_saddle": ["Ar 0.00 0.00 0.00", "B 1.41 -1.42 -0.54", "B -1.47 1.47 -1.01", "B 1.12 1.38 1.62", "B -1.38 -1.13 1.62", "As -0.28 0.28 -2.45", "As 2.51 0.10 0.48", "As -0.10 -2.51 0.48", "As -0.16 2.63 0.33", "As -2.64 0.16 0.33", "As -0.14 0.14 2.81", "B 3.48 1.33 -0.86", "B -1.33 -3.48 -0.86", "B 1.04 1.43 -3.40", "B -1.43 -1.04 -3.40", "As 2.30 -2.30 -2.08", "As 2.22 2.51 -2.05", "As -2.51 -2.22 -2.05", "B 1.06 3.76 -0.87", "B -3.76 -1.06 -0.87", "B 3.59 -1.11 1.65", "B 1.11 -3.59 1.65", "B 1.07 -1.07 3.96", "As 2.28 -2.28 2.78", "As -2.63 2.63 -2.12", "B -1.36 3.77 1.55", "B -3.77 1.35 1.55", "B -1.35 1.35 3.96", "As 2.28 2.57 2.79", "As -2.57 -2.29 2.78"]}, "warnings_in_any_run_including_those_set_aside": {"cutoff_below_recommended": "The cutoff of 420 eV is below the recommended 510 eV.", "neb_end_point": "The last end point has a residual force of 0.05 eV/Å, so the barrier from this end point is underestimated.", "lost_moment": "An atom or the cell lost its initial magnetic moment."}, "run_times": ["a first look at one charge, with several r²SCAN relaxations side by side, in our DFT code (65 atoms): 324 s on 16 vCPUs (AMD EPYC).", "a stretch of the search, which is many r²SCAN relaxations and elastic bands, in our DFT code, 2 runs (65 to 217 atoms): 2,512 to 6,055 s each on 16 vCPUs (AMD EPYC).", "r²SCAN single point, in our DFT code, 2 runs (65 atoms): 31 to 50 s each on 16 vCPUs (AMD EPYC).", "r²SCAN single point, at the higher cutoff and on the finer mesh, in our DFT code, 2 runs (217 atoms): 192 to 332 s each on 16 vCPUs (AMD EPYC).", "relaxations in r²SCAN and then in HSE06, in our DFT code (65 atoms): 182 s on 16 vCPUs (AMD EPYC).", "elastic bands in r²SCAN and then in HSE06, with their ends' relaxations, in our DFT code (65 atoms): 959 s on 16 vCPUs (AMD EPYC).", "HSE06 single point, in our DFT code (65 atoms): 129 s on 16 vCPUs (AMD EPYC).", "r²SCAN single points that test a closed shell against spin-polarised states, in our DFT code (217 atoms): 576 s on 16 vCPUs (AMD EPYC).", "r²SCAN and HSE06 single points that test a closed shell against spin-polarised states, in our DFT code, 2 runs (65 atoms): 795 to 814 s each on 16 vCPUs (AMD EPYC)."]}